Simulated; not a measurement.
{"formula": "CaGa7", "space_group": "C2/m", "property": "relaxed structure and formation energy", "method": {"name": "r²SCAN", "program": "dft", "known_error": "On alloys and other crystals with few anions or none in our tests, it missed measured formation enthalpies by 0.05 eV per atom and volumes by 1.5% on average. Its competing phases and elements may have used any of our builds. Put on one zero, their energies agreed within 0.13 meV per atom in nine of ten, but about one magnetic run in fifty ended in another state."}, "notes": ["A learned potential took the relaxation's first steps, and DFT finished it. No distortion of lower symmetry was looked for, except any that an order of spins or orbitals brings, so the crystal may be unstable against one.", "The hull is built from a list of measured and predicted phases of these elements, in the same method. Most of those were relaxed by a learned potential and then loosely by DFT, which in a few left the potential's cell as it was.", "The states at the Fermi level are averaged over about 0.1 eV.", "A label such as Ga1 counts that element's sites, in the structure's order.", "The formation energy is relative to fcc Ca and α-Ga.", "Our list of phases has no other structure of this formula, so none was compared."], "structure": {"cell": {"a": 11.462, "b": 6.875, "c": 4.093, "beta": 98.43}, "sites": [["Ca", "2a", 0, 0, 0], ["Ga", "2b", 0, 0.5, 0], ["Ga", "4i", 0.2544, 0, 0.8124], ["Ga", "8j", 0.1239, 0.301, 0.5951]], "relaxed_in": "r²SCAN", "before_relaxation": {"source": "a calculated one from the Alexandria database", "space_group": "C2/m", "cell": {"a": 12.559, "b": 6.977, "c": 3.956, "beta": 106.33}, "sites": [["Ca", "2a", 0, 0, 0], ["Ga", "2b", 0, 0.5, 0], ["Ga", "4i", 0.2566, 0, 0.7788], ["Ga", "8j", 0.1251, 0.3011, 0.6136]]}}, "values": {"formation_energy_eV_per_atom": -0.122, "energy_above_hull_meV_per_atom": 142, "cohesive_energy_eV_per_atom": 2.87, "band_gap_eV": 0.0, "states_at_fermi_level_per_eV_per_atom": 0.29, "unenhanced_sommerfeld_coefficient_mJ_per_K2_per_mol_of_atoms": 0.69, "density_g_per_cm3": 5.5, "volume_Å3_per_atom": 19.94, "magnetic_order": "none", "dimensions_of_bonding": 3, "is_polar": false, "nearest_neighbours_Å": {"Ga–Ga": 2.63, "Ca–Ga": 3.12}, "neighbours": {"Ca": "12 Ga (6 at 3.12, 4 at 3.35 and 2 at 3.44 Å)", "Ga1": "10 Ga (4 at 2.71, 2 at 2.81 and 4 at 2.97 Å) and 2 Ca at 3.44 Å [cuboctahedron]", "Ga2": "7 Ga at 2.63 to 2.95 Å and 1 Ca at 3.12 Å", "Ga3": "8 Ga at 2.63 to 3.18 Å and 2 Ca at 3.12 and 3.35 Å"}, "lowest_mixture_of_other_formulas": [{"formula": "CaGa4", "space_group": "I4/mmm", "share_of_atoms": 0.625, "formation_energy_eV_per_atom": -0.422, "structure_is_from": "the Materials Project"}, {"formula": "Ga", "share_of_atoms": 0.375}], "energy_above_that_mixture_meV_per_atom": 142}, "notes_on_the_results": {"notes": ["No moments survive from a start with parallel spins."]}, "run_times": {"relaxation_and_ground_state": ["The learned potential PET-MAD, first guess at the structure, which DFT may not use (8 atoms): 13 s on 4 vCPUs (AMD EPYC).", "r²SCAN single point, 3 runs (8 atoms): from 7 s (210 k-points, light settings) to 19 s (60 k-points, spin-polarised) on 4 vCPUs, summing to 36 s.", "r²SCAN single point (8 atoms, 576 k-points): 15 s on 16 vCPUs (Intel Xeon).", "r²SCAN relaxation, 4 runs (8 atoms): from 18 s (270 k-points, 10 steps) to 42 s (243 k-points, 16 steps) on 16 vCPUs (Intel Xeon), summing to 1.8 min.", "r²SCAN single point with band energies (8 atoms, 288 k-points, bands at 369 k-points): 12 s on 16 vCPUs (Intel Xeon).", "Together these used 40 vCPU-minutes."]}}